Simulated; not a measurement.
{"series": "dissociative adsorption, as the crystal changes (reaction: SiH₃Cl(g) → SiH₂Cl* + H*; face: (001)-2×1; cover of the other sites: none; site: the two atoms of one dimer)", "what_changes": "the crystal", "about": "These values are gathered from the members' own records, and the series may have further members that aren't given here. A pair of members is compared in the methods that have both. The methods disagree on it if two put it in opposite orders, each by more than any stated margin, and it's otherwise too close to tell if one is within that margin. Signs are counted likewise. A percentage is null where the mean size is within the margin. Agreement between methods doesn't show that they're right.", "quantities": [{"quantity": "the barrier from the lowest earlier minimum on the surface to the saddle, in eV", "methods_and_checks": ["Plane-wave PAW DFT on slabs in the DFT code, with no zero-point terms. A learned potential proposed the structures, r²SCAN+rVV10 converged them, and any other method is a single point on those. This sort of step missed our check against measurements. Against 3 measured activation energies of hydrides' and HCl's sticking on Si(001) and Ge(001), with zero-point terms added and the lowest of our mechanisms for each, r²SCAN+rVV10 was off by 0.33 eV on average (98% of their mean size), and too low in each. On the same structures the error was 0.26 eV (77%) in HSE06-D3(BJ), 0.21 eV (62%) in rev-vdW-DF2, 0.19 eV (57%) in RPBE. An apparent activation energy of sticking is only a rough measure of the saddle's energy from the gas. RPBE has no dispersion term, so can put a state that dispersion binds, as it does a large adsorbed molecule, far too high. The methods' agreement is therefore also counted without it."], "members": [{"member": "Ge, at the two atoms of one dimer (bare Ge and bare Ge)", "r²SCAN+rVV10": 0.41, "HSE06-D3(BJ)": 0.47, "rev-vdW-DF2": 0.54, "RPBE": 0.57}, {"member": "Si, at the two atoms of one dimer (bare Si and bare Si)", "note": "Its own record lists a doubt.", "r²SCAN+rVV10": 0.09, "HSE06-D3(BJ)": 0.14, "rev-vdW-DF2": 0.16, "RPBE": 0.15}], "agreement": {"margin": 0.03, "all methods but RPBE": {"on_each_member's_sign": {"agree": 2, "disagree": 0}, "on_each_pair's_order": {"agree": 1, "disagree": 0}}, "all methods": {"on_each_member's_sign": {"agree": 2, "disagree": 0}, "on_each_pair's_order": {"agree": 1, "disagree": 0}}, "HSE06-D3(BJ) against r²SCAN+rVV10": {"on_each_member's_sign": {"agree": 2, "disagree": 0}, "on_each_pair's_order": {"agree": 1, "disagree": 0}, "mean_difference": 0.055, "mean_absolute_difference_as_percent_of_the_mean_size": 22.0, "mean_absolute_difference_in_changes_between_members_as_percent_of_their_mean_size": 3.1}, "rev-vdW-DF2 against r²SCAN+rVV10": {"on_each_member's_sign": {"agree": 2, "disagree": 0}, "on_each_pair's_order": {"agree": 1, "disagree": 0}, "mean_difference": 0.1, "mean_absolute_difference_as_percent_of_the_mean_size": 40.0, "mean_absolute_difference_in_changes_between_members_as_percent_of_their_mean_size": 18.8}, "RPBE against r²SCAN+rVV10": {"on_each_member's_sign": {"agree": 2, "disagree": 0}, "on_each_pair's_order": {"agree": 1, "disagree": 0}, "mean_difference": 0.11, "mean_absolute_difference_as_percent_of_the_mean_size": 44.0, "mean_absolute_difference_in_changes_between_members_as_percent_of_their_mean_size": 31.2}}}, {"quantity": "the largest rise on the whole way from the reactants to the products, any desorption included, in eV", "methods_and_checks": ["Plane-wave PAW DFT on slabs in the DFT code, with no zero-point terms. A learned potential proposed the structures, r²SCAN+rVV10 converged them, and any other method is a single point on those. This sort of step missed our check against measurements. Against 3 measured activation energies of hydrides' and HCl's sticking on Si(001) and Ge(001), with zero-point terms added and the lowest of our mechanisms for each, r²SCAN+rVV10 was off by 0.33 eV on average (98% of their mean size), and too low in each. On the same structures the error was 0.26 eV (77%) in HSE06-D3(BJ), 0.21 eV (62%) in rev-vdW-DF2, 0.19 eV (57%) in RPBE. An apparent activation energy of sticking is only a rough measure of the saddle's energy from the gas. RPBE has no dispersion term, so can put a state that dispersion binds, as it does a large adsorbed molecule, far too high. The methods' agreement is therefore also counted without it."], "members": [{"member": "Ge, at the two atoms of one dimer (bare Ge and bare Ge)", "r²SCAN+rVV10": 0.41, "HSE06-D3(BJ)": 0.47, "rev-vdW-DF2": 0.54, "RPBE": 0.64}, {"member": "Si, at the two atoms of one dimer (bare Si and bare Si)", "note": "Its own record lists a doubt.", "r²SCAN+rVV10": 0.09, "HSE06-D3(BJ)": 0.14, "rev-vdW-DF2": 0.16, "RPBE": 0.15}], "agreement": {"margin": 0.03, "all methods but RPBE": {"on_each_member's_sign": {"agree": 2, "disagree": 0}, "on_each_pair's_order": {"agree": 1, "disagree": 0}}, "all methods": {"on_each_member's_sign": {"agree": 2, "disagree": 0}, "on_each_pair's_order": {"agree": 1, "disagree": 0}}, "HSE06-D3(BJ) against r²SCAN+rVV10": {"on_each_member's_sign": {"agree": 2, "disagree": 0}, "on_each_pair's_order": {"agree": 1, "disagree": 0}, "mean_difference": 0.055, "mean_absolute_difference_as_percent_of_the_mean_size": 22.0, "mean_absolute_difference_in_changes_between_members_as_percent_of_their_mean_size": 3.1}, "rev-vdW-DF2 against r²SCAN+rVV10": {"on_each_member's_sign": {"agree": 2, "disagree": 0}, "on_each_pair's_order": {"agree": 1, "disagree": 0}, "mean_difference": 0.1, "mean_absolute_difference_as_percent_of_the_mean_size": 40.0, "mean_absolute_difference_in_changes_between_members_as_percent_of_their_mean_size": 18.8}, "RPBE against r²SCAN+rVV10": {"on_each_member's_sign": {"agree": 2, "disagree": 0}, "on_each_pair's_order": {"agree": 1, "disagree": 0}, "mean_difference": 0.145, "mean_absolute_difference_as_percent_of_the_mean_size": 58.0, "mean_absolute_difference_in_changes_between_members_as_percent_of_their_mean_size": 53.1}}}, {"quantity": "the saddle's energy from the gas, in eV", "methods_and_checks": ["Plane-wave PAW DFT on slabs in the DFT code, with no zero-point terms. A learned potential proposed the structures, r²SCAN+rVV10 converged them, and any other method is a single point on those. This sort of step missed our check against measurements. Against 3 measured activation energies of hydrides' and HCl's sticking on Si(001) and Ge(001), with zero-point terms added and the lowest of our mechanisms for each, r²SCAN+rVV10 was off by 0.33 eV on average (98% of their mean size), and too low in each. On the same structures the error was 0.26 eV (77%) in HSE06-D3(BJ), 0.21 eV (62%) in rev-vdW-DF2, 0.19 eV (57%) in RPBE. An apparent activation energy of sticking is only a rough measure of the saddle's energy from the gas. RPBE has no dispersion term, so can put a state that dispersion binds, as it does a large adsorbed molecule, far too high. The methods' agreement is therefore also counted without it."], "members": [{"member": "Ge, at the two atoms of one dimer (bare Ge and bare Ge)", "r²SCAN+rVV10": 0.04, "HSE06-D3(BJ)": 0.01, "rev-vdW-DF2": 0.24, "RPBE": 0.64}, {"member": "Si, at the two atoms of one dimer (bare Si and bare Si)", "note": "Its own record lists a doubt.", "r²SCAN+rVV10": -0.39, "HSE06-D3(BJ)": -0.46, "rev-vdW-DF2": -0.27, "RPBE": 0.13}], "agreement": {"margin": 0.03, "all methods but RPBE": {"on_each_member's_sign": {"agree": 1, "disagree": 0, "too_close_to_tell": 1}, "on_each_pair's_order": {"agree": 1, "disagree": 0}}, "all methods": {"on_each_member's_sign": {"agree": 0, "disagree": 1, "too_close_to_tell": 1}, "on_each_pair's_order": {"agree": 1, "disagree": 0}}, "HSE06-D3(BJ) against r²SCAN+rVV10": {"on_each_member's_sign": {"agree": 1, "disagree": 0, "too_close_to_tell": 1}, "on_each_pair's_order": {"agree": 1, "disagree": 0}, "mean_difference": -0.05, "mean_absolute_difference_as_percent_of_the_mean_size": 23.3, "mean_absolute_difference_in_changes_between_members_as_percent_of_their_mean_size": 9.3}, "rev-vdW-DF2 against r²SCAN+rVV10": {"on_each_member's_sign": {"agree": 2, "disagree": 0}, "on_each_pair's_order": {"agree": 1, "disagree": 0}, "mean_difference": 0.16, "mean_absolute_difference_as_percent_of_the_mean_size": 74.4, "mean_absolute_difference_in_changes_between_members_as_percent_of_their_mean_size": 18.6}, "RPBE against r²SCAN+rVV10": {"on_each_member's_sign": {"agree": 1, "disagree": 1}, "on_each_pair's_order": {"agree": 1, "disagree": 0}, "mean_difference": 0.56, "mean_absolute_difference_as_percent_of_the_mean_size": 260.5, "mean_absolute_difference_in_changes_between_members_as_percent_of_their_mean_size": 18.6}}}, {"quantity": "the adsorption energy, in eV", "methods_and_checks": ["Plane-wave PAW DFT on slabs in the DFT code, with no zero-point terms. A learned potential proposed the structures, r²SCAN+rVV10 converged them, and any other method is a single point on those. This sort of step missed our check against measurements. Against 3 measured activation energies of hydrides' and HCl's sticking on Si(001) and Ge(001), with zero-point terms added and the lowest of our mechanisms for each, r²SCAN+rVV10 was off by 0.33 eV on average (98% of their mean size), and too low in each. On the same structures the error was 0.26 eV (77%) in HSE06-D3(BJ), 0.21 eV (62%) in rev-vdW-DF2, 0.19 eV (57%) in RPBE. An apparent activation energy of sticking is only a rough measure of the saddle's energy from the gas. RPBE has no dispersion term, so can put a state that dispersion binds, as it does a large adsorbed molecule, far too high. The methods' agreement is therefore also counted without it."], "members": [{"member": "Ge, at the two atoms of one dimer (bare Ge and bare Ge)", "r²SCAN+rVV10": -0.37, "HSE06-D3(BJ)": -0.46, "rev-vdW-DF2": -0.29, "RPBE": 0.07}, {"member": "Si, at the two atoms of one dimer (bare Si and bare Si)", "note": "Its own record lists a doubt.", "r²SCAN+rVV10": -0.48, "HSE06-D3(BJ)": -0.6, "rev-vdW-DF2": -0.42, "RPBE": -0.02}], "agreement": {"margin": 0.03, "all methods but RPBE": {"on_each_member's_sign": {"agree": 2, "disagree": 0}, "on_each_pair's_order": {"agree": 1, "disagree": 0}}, "all methods": {"on_each_member's_sign": {"agree": 0, "disagree": 1, "too_close_to_tell": 1}, "on_each_pair's_order": {"agree": 1, "disagree": 0}}, "HSE06-D3(BJ) against r²SCAN+rVV10": {"on_each_member's_sign": {"agree": 2, "disagree": 0}, "on_each_pair's_order": {"agree": 1, "disagree": 0}, "mean_difference": -0.105, "mean_absolute_difference_as_percent_of_the_mean_size": 24.7, "mean_absolute_difference_in_changes_between_members_as_percent_of_their_mean_size": 27.3}, "rev-vdW-DF2 against r²SCAN+rVV10": {"on_each_member's_sign": {"agree": 2, "disagree": 0}, "on_each_pair's_order": {"agree": 1, "disagree": 0}, "mean_difference": 0.07, "mean_absolute_difference_as_percent_of_the_mean_size": 16.5, "mean_absolute_difference_in_changes_between_members_as_percent_of_their_mean_size": 18.2}, "RPBE against r²SCAN+rVV10": {"on_each_member's_sign": {"agree": 0, "disagree": 1, "too_close_to_tell": 1}, "on_each_pair's_order": {"agree": 1, "disagree": 0}, "mean_difference": 0.45, "mean_absolute_difference_as_percent_of_the_mean_size": 105.9, "mean_absolute_difference_in_changes_between_members_as_percent_of_their_mean_size": 18.2}}}, {"quantity": "the reaction energy, in eV", "methods_and_checks": ["Plane-wave PAW DFT on slabs in the DFT code, with no zero-point terms. A learned potential proposed the structures, r²SCAN+rVV10 converged them, and any other method is a single point on those. This sort of step missed our check against measurements. Against 3 measured activation energies of hydrides' and HCl's sticking on Si(001) and Ge(001), with zero-point terms added and the lowest of our mechanisms for each, r²SCAN+rVV10 was off by 0.33 eV on average (98% of their mean size), and too low in each. On the same structures the error was 0.26 eV (77%) in HSE06-D3(BJ), 0.21 eV (62%) in rev-vdW-DF2, 0.19 eV (57%) in RPBE. An apparent activation energy of sticking is only a rough measure of the saddle's energy from the gas. RPBE has no dispersion term, so can put a state that dispersion binds, as it does a large adsorbed molecule, far too high. The methods' agreement is therefore also counted without it."], "members": [{"member": "Ge, at the two atoms of one dimer (bare Ge and bare Ge)", "r²SCAN+rVV10": -1.64, "HSE06-D3(BJ)": -1.73, "rev-vdW-DF2": -1.27, "RPBE": -0.81}, {"member": "Si, at the two atoms of one dimer (bare Si and bare Si)", "note": "Its own record lists a doubt.", "r²SCAN+rVV10": -2.4, "HSE06-D3(BJ)": -2.5, "rev-vdW-DF2": -2.18, "RPBE": -1.64}], "agreement": {"margin": 0.03, "all methods but RPBE": {"on_each_member's_sign": {"agree": 2, "disagree": 0}, "on_each_pair's_order": {"agree": 1, "disagree": 0}}, "all methods": {"on_each_member's_sign": {"agree": 2, "disagree": 0}, "on_each_pair's_order": {"agree": 1, "disagree": 0}}, "HSE06-D3(BJ) against r²SCAN+rVV10": {"on_each_member's_sign": {"agree": 2, "disagree": 0}, "on_each_pair's_order": {"agree": 1, "disagree": 0}, "mean_difference": -0.095, "mean_absolute_difference_as_percent_of_the_mean_size": 4.7, "mean_absolute_difference_in_changes_between_members_as_percent_of_their_mean_size": 1.3}, "rev-vdW-DF2 against r²SCAN+rVV10": {"on_each_member's_sign": {"agree": 2, "disagree": 0}, "on_each_pair's_order": {"agree": 1, "disagree": 0}, "mean_difference": 0.295, "mean_absolute_difference_as_percent_of_the_mean_size": 14.6, "mean_absolute_difference_in_changes_between_members_as_percent_of_their_mean_size": 19.7}, "RPBE against r²SCAN+rVV10": {"on_each_member's_sign": {"agree": 2, "disagree": 0}, "on_each_pair's_order": {"agree": 1, "disagree": 0}, "mean_difference": 0.795, "mean_absolute_difference_as_percent_of_the_mean_size": 39.4, "mean_absolute_difference_in_changes_between_members_as_percent_of_their_mean_size": 9.2}}}]}